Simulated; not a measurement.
{"series": "Al adatoms at steps of Os", "what_changes": "the step", "about": "These values are gathered from the members' own records, and the series may have further members that aren't given here. A pair of members is compared in the methods that have both. The methods disagree on it if two put it in opposite orders, each by more than any stated margin, and it's otherwise too close to tell if one is within that margin. Signs are counted likewise. A percentage is null where the mean size is within the margin. Agreement between methods doesn't show that they're right.", "quantities": [{"quantity": "barrier for hopping along the step's foot, in eV", "methods_and_checks": ["Plane-wave PAW in the DFT code. Sites and paths were searched on a learned potential that was corrected to each member's first method, and were converged in every semilocal one, while any hybrid's values are single points. The steps lie only four to six rows apart, and wider terraces weren't tried. That, the slab's thinness and its k-mesh can each move a small value by a large part of itself. A barrier for hopping is the highest saddle on the lowest route that was found from the adatom's lowest site to a copy of it, less that site's energy. Against 5 measured barriers along steps, r²SCAN+rVV10's median error is 35% (0.27 eV), and against 10 measured Ehrlich–Schwoebel barriers it is 0.15 eV (120% of their mean size), with 0.68 eV the worst. PBEsol's are 39% and 136%, and RPBE's 30% and 98%. Always guessing the median measured value would err by 18% and 0.05 eV (44%), so both miss our marks. It was noticed afterwards that one measured descent probably counts from a trap at the step's brink. Counted so, r²SCAN+rVV10's median error falls to 0.10 eV (85%), which still misses. Real steps have kinks, at which descent can be easier."], "members": [{"member": "a B step (with a triangular microfacet) of Os(0001)", "r²SCAN+rVV10": 0.202, "PBEsol": 0.237, "RPBE": 0.185}, {"member": "an A step (with a square microfacet) of Os(0001)", "r²SCAN+rVV10": 0.852, "PBEsol": 0.813, "RPBE": 0.778}], "agreement": {"margin": 0.02, "all methods": {"on_each_member's_sign": {"agree": 2, "disagree": 0}, "on_each_pair's_order": {"agree": 1, "disagree": 0}}, "PBEsol against r²SCAN+rVV10": {"on_each_member's_sign": {"agree": 2, "disagree": 0}, "on_each_pair's_order": {"agree": 1, "disagree": 0}, "mean_difference": -0.002, "mean_absolute_difference_as_percent_of_the_mean_size": 7.0, "mean_absolute_difference_in_changes_between_members_as_percent_of_their_mean_size": 11.4}, "RPBE against r²SCAN+rVV10": {"on_each_member's_sign": {"agree": 2, "disagree": 0}, "on_each_pair's_order": {"agree": 1, "disagree": 0}, "mean_difference": -0.0455, "mean_absolute_difference_as_percent_of_the_mean_size": 8.6, "mean_absolute_difference_in_changes_between_members_as_percent_of_their_mean_size": 8.8}}}, {"quantity": "Ehrlich–Schwoebel barrier, by a hop, in eV", "methods_and_checks": ["Plane-wave PAW in the DFT code. Sites and paths were searched on a learned potential that was corrected to each member's first method, and were converged in every semilocal one, while any hybrid's values are single points. The steps lie only four to six rows apart, and wider terraces weren't tried. That, the slab's thinness and its k-mesh can each move a small value by a large part of itself. An Ehrlich–Schwoebel barrier is the descent's saddle less that of the terrace's hop. Against 5 measured barriers along steps, r²SCAN+rVV10's median error is 35% (0.27 eV), and against 10 measured Ehrlich–Schwoebel barriers it is 0.15 eV (120% of their mean size), with 0.68 eV the worst. PBEsol's are 39% and 136%, and RPBE's 30% and 98%. Always guessing the median measured value would err by 18% and 0.05 eV (44%), so both miss our marks. It was noticed afterwards that one measured descent probably counts from a trap at the step's brink. Counted so, r²SCAN+rVV10's median error falls to 0.10 eV (85%), which still misses. Real steps have kinks, at which descent can be easier."], "members": [{"member": "a B step (with a triangular microfacet) of Os(0001)", "r²SCAN+rVV10": 0.289, "PBEsol": 0.292, "RPBE": 0.231}, {"member": "an A step (with a square microfacet) of Os(0001)", "r²SCAN+rVV10": 0.06, "PBEsol": 0.085, "RPBE": 0.025}], "agreement": {"margin": 0.02, "all methods": {"on_each_member's_sign": {"agree": 2, "disagree": 0}, "on_each_pair's_order": {"agree": 1, "disagree": 0}}, "PBEsol against r²SCAN+rVV10": {"on_each_member's_sign": {"agree": 2, "disagree": 0}, "on_each_pair's_order": {"agree": 1, "disagree": 0}, "mean_difference": 0.014, "mean_absolute_difference_as_percent_of_the_mean_size": 8.0, "mean_absolute_difference_in_changes_between_members_as_percent_of_their_mean_size": 9.6}, "RPBE against r²SCAN+rVV10": {"on_each_member's_sign": {"agree": 2, "disagree": 0}, "on_each_pair's_order": {"agree": 1, "disagree": 0}, "mean_difference": -0.0465, "mean_absolute_difference_as_percent_of_the_mean_size": 26.6, "mean_absolute_difference_in_changes_between_members_as_percent_of_their_mean_size": 10.0}}}, {"quantity": "energy at the step's foot, from the terrace, in eV", "methods_and_checks": ["Plane-wave PAW in the DFT code. Sites and paths were searched on a learned potential that was corrected to each member's first method, and were converged in every semilocal one, while any hybrid's values are single points. The steps lie only four to six rows apart, and wider terraces weren't tried. That, the slab's thinness and its k-mesh can each move a small value by a large part of itself. It is negative where the step's foot binds the adatom more strongly than the terrace does. It wasn't checked against measurements."], "members": [{"member": "a B step (with a triangular microfacet) of Os(0001)", "r²SCAN+rVV10": -0.735, "PBEsol": -0.799, "RPBE": -0.666}, {"member": "an A step (with a square microfacet) of Os(0001)"}]}, {"quantity": "adsorption energy at the step's foot, in eV", "methods_and_checks": ["Plane-wave PAW in the DFT code. Sites and paths were searched on a learned potential that was corrected to each member's first method, and were converged in every semilocal one, while any hybrid's values are single points. The steps lie only four to six rows apart, and wider terraces weren't tried. That, the slab's thinness and its k-mesh can each move a small value by a large part of itself. An adsorption energy is from the clean slab and the free atom, and is negative where the atom binds. Against 26 measured adsorption energies of metal atoms, nearly all on metals, r²SCAN+rVV10's median error is 26% (0.53 eV; always guessing the measured median gives 15%), and it binds too strongly in 21. That misses our mark of 10%."], "members": [{"member": "a B step (with a triangular microfacet) of Os(0001)", "r²SCAN+rVV10": -5.184, "PBEsol": -5.224, "RPBE": -4.347}, {"member": "an A step (with a square microfacet) of Os(0001)", "r²SCAN+rVV10": -5.842, "PBEsol": -5.792, "RPBE": -4.917}], "agreement": {"margin": 0.02, "all methods": {"on_each_member's_sign": {"agree": 2, "disagree": 0}, "on_each_pair's_order": {"agree": 1, "disagree": 0}}, "PBEsol against r²SCAN+rVV10": {"on_each_member's_sign": {"agree": 2, "disagree": 0}, "on_each_pair's_order": {"agree": 1, "disagree": 0}, "mean_difference": 0.005, "mean_absolute_difference_as_percent_of_the_mean_size": 0.8, "mean_absolute_difference_in_changes_between_members_as_percent_of_their_mean_size": 13.7}, "RPBE against r²SCAN+rVV10": {"on_each_member's_sign": {"agree": 2, "disagree": 0}, "on_each_pair's_order": {"agree": 1, "disagree": 0}, "mean_difference": 0.881, "mean_absolute_difference_as_percent_of_the_mean_size": 16.0, "mean_absolute_difference_in_changes_between_members_as_percent_of_their_mean_size": 13.4}}}]}